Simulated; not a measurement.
{"formula": "LaY2Ni9", "space_group": "R-3m", "property": "surface energy and work function", "of": {"face": "(0 1 -1 2)", "termination": "3 Ni, with Y at 0.22 Å beneath it as cut"}, "method": {"name": "r²SCAN on a slab", "program": "dft", "known_error": "In our r²SCAN tests on four faces of Fe and Ni, work functions were 0.25 to 1.0 eV too low, and Fe's mean surface energy matched measurement; other magnets' are untested."}, "notes": ["The slab was started in the crystal's magnetic order, and no other was tried at the face.", "The surface stress is rough: in our test on one face of a metal, it went from 0.8 to 1.9 N/m with the mesh and the thickness.", "The cut breaks 23.4 Ni–Ni (2.46 to 2.88 Å), 18.8 Y–Ni (2.85 to 3.04 Å), 14.1 La–Ni (2.88 to 3.20 Å) and 4.7 Y–Y (3.16 Å) bonds per nm², for the two new faces together.", "The slab is bare and stoichiometric. A learned potential (PET-OMat) chose its cut and starting positions, from which r²SCAN relaxed it. A reconstruction may have been missed, and no other thickness was tried."], "caution": "The crystal's structure or ground state is in some doubt; see the notes after the results.", "values": {"surface_energy_J_per_m2": 1.75, "work_function_eV": 3.7, "tensile_surface_stress_averaged_over_directions_N_per_m": 1.8, "outer_atoms_move_out_from_slab_middle_A": {"Ni": -0.22}}, "structure": {"cell": {"a": 4.987, "c": 24.167}, "sites": [["La", "3a", 0, 0, 0], ["Y", "6c", 0, 0, 0.1398], ["Ni", "3b", 0, 0, 0.5], ["Ni", "6c", 0, 0, 0.333], ["Ni", "18h", 0.1661, 0.8339, 0.2505]], "relaxed_in": "r²SCAN", "starting_structure": "a calculated one from the Open Quantum Materials Database", "slab": {"atoms": 36, "thickness_A": 12.2, "surface_cell": {"a": 4.99, "b": 8.55, "gamma": 90.0}}}, "ground_state": {"method": "r²SCAN", "program": "dft", "energy_above_hull_meV_per_atom": 5, "magnetic_order": "ferromagnetic"}, "notes_on_the_results": {"notes": ["The remaining notes are on the crystal's structure and ground state.", "DFT often gives a metal weak moments that the real one lacks, so this one's may not be real."]}, "run_times": {"this_property": ["The learned potential PET-OMat, first guess at the structure, which DFT may not use (12 atoms): 11 s on 4 vCPUs (AMD EPYC).", "The learned potential PET-OMat, screening and relaxations of candidate slabs, 3 runs (at most 96 atoms): from 65 s (1 face) to 3.8 min (12 faces) on 16 vCPUs (AMD EPYC), summing to 6.4 min.", "r²SCAN relaxation in a fixed cell, 5 runs (spin-polarised, cell with vacuum): from 60 s (24 atoms, 64 k-points, 4 steps) to 11 min (72 atoms, 24 k-points, 5 steps) on 16 vCPUs (Intel Xeon), summing to 30 min.", "r²SCAN single point, 10 runs (spin-polarised): from 74 s (12 atoms, 1,089 k-points) to 15 min (72 atoms, 44 k-points, cell with vacuum) on 16 vCPUs, summing to 58 min.", "Together these used 25 vCPU-hours.", "These runs were for 5 cuts of its faces together."]}}